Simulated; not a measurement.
{"formula": "AgMg2InTe4", "space_group": "I-42m", "property": "phonon spectrum", "method": {"name": "harmonic phonons by finite displacements in r²SCAN+rVV10", "program": "The DFT code for the forces and phonopy 4.13 for the interpolation, with our own scripts for the force constants and sums", "known_error": "In our tests of r²SCAN on insulators without moments, the highest optical frequency at Γ, without any longitudinal shift, was typically 1.3% from the measured one (91 crystals) and the entropy at 298 K 1.2% (62), with nine in ten within about 6 and 4%, but one soft polar mode was 30% too low."}, "notes": ["The force constants are from frozen waves at 4 distinct wavevectors, on a superlattice that is at least 12 Å across.", "The LO–TO splitting is from Born charges and ε∞ found by perturbation theory with r²SCAN.", "The optical frequencies at Γ are without the shift of the longitudinal modes.", "The sums over the modes are given whether or not the crystal survives to each temperature, and leave out anharmonicity and thermal expansion.", "An instability between the calculated wavevectors could be missed, as could a weak one to a uniform strain.", "The Debye temperature is that of a Debye spectrum with the same mean frequency, and can lie far from the usual one, which rests on the sound waves.", "The dispersion's lines are in the reciprocal axes of the conventional cell, and run from Γ up to the wave that doubles the primitive cell. A point with * is interpolated, which is least sure for the lowest branches, and can make a real mode imaginary. At ζ = 0 the longitudinal modes have their shift for that direction.", "Wavevectors q are in the reciprocal axes of the conventional cell.", "The values leave out spin–orbit coupling.", "The remaining notes are on the crystal's structure and ground state.", "r²SCAN+rVV10 puts Cu's and Ag's filled d levels too high, so such a compound's gap is typically 0.6 to 1.1 eV too narrow, and can close.", "With spin–orbit coupling a gap in r²SCAN+rVV10 is usually too narrow, so it needn't be nearer the real one than the gap without."], "structure": {"cell": {"a": 6.484, "c": 12.718}, "sites": [["Ag", "2a", 0, 0, 0], ["Mg", "4d", 0, 0.5, 0.25], ["In", "2b", 0, 0, 0.5], ["Te", "8i", 0.2496, 0.2496, 0.1259]], "relaxed_in": "r²SCAN+rVV10", "starting_structure": "a calculated one from the Alexandria database"}, "values": {"has_imaginary_modes": false, "highest_frequency_cm-1": 281, "optical_frequencies_at_gamma_cm-1": [37, 37, 46, 62, 62, 69, 117, 117, 120, 120, 121, 132, 166, 166, 169, 235, 246, 246, 253, 253, 258], "highest_longitudinal_frequency_at_gamma_cm-1": 281, "frequencies_at_zone_boundary_cm-1": {"q = (1/2, 1/2, 0)": [27, 30, 32, 33, 37, 44, 52, 61, 98, 105, 107, 114, 123, 130, 134, 168, 169, 171, 246, 248, 248, 249, 255, 266], "q = (0, 0, 1)": [31, 31, 36, 41, 41, 46, 46, 53, 69, 93, 121, 121, 126, 127, 130, 168, 168, 177, 233, 244, 244, 263, 263, 280], "q = (1/2, 0, 1/2)": [33, 34, 40, 43, 47, 49, 66, 66, 86, 90, 106, 114, 122, 128, 132, 165, 171, 173, 240, 241, 249, 250, 261, 264]}, "dispersion_cm-1": {"(ζ, 0, 0)": {"ζ = 0": [0, 0, 0, 37, 37, 46, 62, 62, 69, 117, 117, 120, 121, 121, 132, 166, 169, 173, 235, 246, 252, 253, 258, 268], "ζ = 1/4*": [19, 25, 36, 40, 44, 48, 56, 61, 71, 109, 111, 118, 125, 126, 130, 166, 170, 173, 235, 246, 252, 254, 254, 266], "ζ = 1/2*": [31, 37, 38, 39, 48, 51, 62, 68, 83, 97, 102, 116, 121, 128, 132, 165, 171, 173, 239, 242, 251, 254, 257, 263], "ζ = 3/4*": [33, 34, 38, 43, 45, 47, 56, 57, 79, 95, 111, 119, 122, 128, 132, 167, 170, 173, 234, 247, 248, 259, 262, 268], "ζ = 1": [31, 31, 36, 41, 41, 46, 46, 53, 69, 93, 121, 121, 126, 127, 130, 168, 168, 177, 233, 244, 244, 263, 263, 280]}, "(ζ, ζ, 0)": {"ζ = 0": [0, 0, 0, 37, 37, 46, 62, 62, 69, 117, 117, 120, 121, 121, 132, 166, 169, 173, 235, 246, 252, 253, 258, 268], "ζ = 1/8*": [14, 17, 29, 38, 41, 47, 57, 61, 70, 112, 113, 120, 123, 126, 131, 166, 168, 174, 235, 246, 253, 253, 256, 267], "ζ = 1/4*": [24, 32, 39, 40, 46, 49, 53, 65, 69, 107, 109, 117, 126, 127, 130, 167, 168, 173, 237, 246, 250, 252, 257, 265], "ζ = 3/8*": [30, 32, 35, 35, 45, 49, 49, 58, 86, 106, 110, 112, 125, 129, 133, 168, 169, 172, 243, 246, 249, 250, 256, 265], "ζ = 1/2": [27, 30, 32, 33, 37, 44, 52, 61, 98, 105, 107, 114, 123, 130, 134, 168, 169, 171, 246, 248, 248, 249, 255, 266]}, "(0, 0, ζ)": {"ζ = 0": [0, 0, 0, 37, 37, 46, 62, 62, 69, 117, 117, 120, 120, 125, 132, 166, 166, 175, 235, 246, 246, 253, 253, 281], "ζ = 1/4*": [10, 10, 22, 38, 38, 45, 60, 60, 67, 116, 119, 120, 120, 123, 133, 166, 166, 175, 235, 246, 246, 254, 254, 281], "ζ = 1/2*": [20, 20, 39, 40, 40, 45, 54, 54, 61, 110, 120, 120, 122, 123, 133, 167, 167, 176, 234, 245, 245, 258, 258, 281], "ζ = 3/4*": [28, 28, 38, 40, 40, 49, 49, 55, 60, 99, 121, 121, 125, 125, 132, 167, 167, 177, 233, 244, 244, 262, 262, 281], "ζ = 1": [31, 31, 36, 41, 41, 46, 46, 53, 69, 93, 121, 121, 126, 127, 130, 168, 168, 177, 233, 244, 244, 263, 263, 280]}}, "density_of_states": {"bin_width_cm-1": 20, "percent_of_modes": [1, 14, 16, 5, 3, 11, 13, 0, 12, 0, 0, 3, 17, 5, 0]}, "mean_frequency_cm-1": 131, "mean_frequency_by_element_cm-1": {"Ag": 76, "Mg": 228, "In": 117, "Te": 101}, "debye_temperature_of_the_mean_frequency_K": 252, "widest_gap_cm-1": 56, "branch_groups": [{"branches": 15, "range_cm-1": [0, 135], "kinetic_energy_percent": {"Te": 66, "Ag": 20}}, {"branches": 3, "range_cm-1": [165, 177], "kinetic_energy_percent": {"In": 53, "Te": 47}}, {"branches": 6, "range_cm-1": [233, 281], "kinetic_energy_percent": {"Mg": 87, "Te": 12}}], "zero_point_energy_meV_per_atom": 24.5, "vibrational_free_energy_meV_per_atom": {"50 K": 23, "100 K": 15, "200 K": -13, "298 K": -52, "600 K": -215, "1000 K": -491}, "vibrational_entropy_J_per_K_mol_atoms": {"50 K": 8.9, "100 K": 19.1, "200 K": 33.5, "298 K": 42.8, "600 K": 59.8, "1000 K": 72.5}, "isochoric_heat_capacity_J_per_K_mol_atoms": {"50 K": 11.3, "100 K": 18.1, "200 K": 22.7, "298 K": 23.8, "600 K": 24.7, "1000 K": 24.8}, "isochoric_specific_heat_at_298_K_J_per_g_K": 0.244, "mean_on_site_force_constant_N_per_m": {"Ag": 48, "Mg": 80, "In": 118, "Te": 102}, "rms_displacement_along_one_axis_at_298_K_Å": {"Ag": 0.18, "Mg": 0.147, "In": 0.135, "Te": 0.134}, "rms_displacement_along_one_axis_at_0_K_Å": {"Ag": 0.054, "Mg": 0.064, "In": 0.044, "Te": 0.044}, "rms_displacement_by_axis_at_298_K_Å": {"Ag": {"c": 0.185, "perpendicular to c": 0.177}, "Mg": {"c": 0.148, "perpendicular to c": 0.146}, "In": {"c": 0.134, "perpendicular to c": 0.136}, "Te": {"c": 0.136, "perpendicular to c": 0.133}}}, "ground_state": {"method": "r²SCAN+rVV10", "program": "dft", "energy_above_hull_meV_per_atom": 9, "magnetic_order": "none"}, "notes_on_the_results": {"notes": ["The zone's boundary is listed only where a wave doubles the cell. The softest mode there has 46% of its kinetic energy on Te, 36% on Ag and 17% on In, and moves the atoms mostly perpendicular to c. Ag moves furthest."]}, "run_times": {"this_property": ["r²SCAN+rVV10 single point (8 atoms, 128 k-points): 20 s on 4 vCPUs (AMD EPYC).", "r²SCAN+rVV10 single point, 34 runs: from 11 s (8 atoms, 128 k-points) to 46 s (16 atoms, 64 k-points) on 16 vCPUs, summing to 13 min.", "r²SCAN DFPT permittivity and Born charges with their ground state (8 atoms, 75 k-points, 7×7×7 k-mesh for the density and further k-points of its own for the field's response): 47 s on 16 vCPUs (AMD EPYC).", "phonopy, phonon spectrum and thermal properties from given force constants (8 atoms): 2 s on 4 vCPUs (AMD EPYC).", "phonopy, phonon density of states from given force constants (8 atoms): 2 s on 4 vCPUs (AMD EPYC).", "phonopy, phonon dispersion from given force constants (8 atoms): 2 s on 4 vCPUs (AMD EPYC).", "Together these used 3.6 vCPU-hours."]}}